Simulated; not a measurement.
{"formula": "Cd3(BO3)2", "space_group": "Pnnm", "property": "Seebeck coefficient against doping and temperature", "of": {"carriers": "holes"}, "method": {"name": "Boltzmann equation at a constant relaxation time, on HSE06's bands with spin–orbit coupling, as our own script fitted them to its levels and r²SCAN's", "program": "The DFT code and BoltzTraP2 26.3.1", "known_error": "In our only tests with gaps over 1 eV in r²SCAN, on three oxides and TiCoSb, whose gaps reach 2.2 eV, it fell short of all 14 measured coefficients, typically by a third. Our checks add no k-points between the lines that a note describes, so a value can occasionally be off by several times what they show, above all where many bands cross near an edge, as in a supercell."}, "notes": ["Each mass is that of one parabolic band with as many holes and the same conductivity or Seebeck coefficient.", "The values without an axis are for grains of all orientations side by side.", "While one sign of carrier conducts, the coefficient depends on how the relaxation time changes with energy, and not on its length. The second set of values has scattering in proportion to the density of states, which in doped crystals missed measurements by more, nearly always falling short, and sometimes had the wrong sign.", "Doping only moves the Fermi level in the static crystal's bands, which is crude at 10²¹ per cm³. Phonon drag and polarons are left out, and whether the crystal can be so doped or so heated isn't calculated.", "The remaining notes are on the crystal's structure and ground state.", "The gap of an oxide of Zn, Cd, In or tetravalent Sn in r²SCAN is often half the real one."], "caution": "Some of these results are doubtful; see the notes after them.", "values": {"net_doping_per_cm3": [1e+18, 1e+19, 1e+20, 1e+21], "seebeck_coefficient_microvolt_per_K": {"300 K": [563, 366, 180, 59], "600 K": [664, 467, 274, 119], "900 K": [734, 536, 340, 167]}, "seebeck_coefficient_with_scattering_by_density_of_states_microvolt_per_K": {"300 K": [512, 316, 132, 5], "600 K": [597, 399, 205, 37], "900 K": [653, 455, 259, 80]}, "seebeck_coefficient_by_axis_microvolt_per_K": {"a": {"300 K": [562, 365, 180, 54], "600 K": [681, 483, 293, 166], "900 K": [794, 596, 403, 244]}, "b": {"300 K": [null, null, 176, 55], "600 K": [660, 462, 269, 117], "900 K": [729, 531, 336, 164]}, "c": {"300 K": [564, 367, 181, 60], "600 K": [663, 465, 272, 110], "900 K": [720, 522, 326, 144]}}, "conductivity_over_relaxation_time_1e18_per_ohm_m_s": {"300 K": [0.019, 0.19, 1.9, 15], "600 K": [0.017, 0.17, 1.6, 13], "900 K": [0.013, 0.13, 1.3, 11]}, "conductivity_over_relaxation_time_by_axis_1e18_per_ohm_m_s": {"a": {"300 K": [0.0074, 0.074, 0.72, 5.6], "600 K": [0.0065, 0.065, 0.64, 5.5], "900 K": [0.0062, 0.062, 0.61, 5.9]}, "b": {"300 K": [null, null, 1.3, 9.8], "600 K": [0.011, 0.11, 1.1, 8.5], "900 K": [0.0089, 0.088, 0.86, 7.1]}, "c": {"300 K": [0.037, 0.37, 3.6, 30], "600 K": [0.032, 0.32, 3.1, 25], "900 K": [0.025, 0.25, 2.4, 20]}}, "fermi_level_below_the_valence_band_top_eV": {"300 K": [-0.1, -0.04, 0.03, 0.18], "600 K": [-0.27, -0.15, -0.02, 0.15], "900 K": [-0.47, -0.29, -0.11, 0.1]}, "conductivity_mass_in_electron_masses": {"300 K": [1.5, 1.5, 1.5, 1.9], "600 K": [1.7, 1.7, 1.7, 2.2], "900 K": [2.1, 2.1, 2.2, 2.6]}, "seebeck_mass_in_electron_masses": {"300 K": [1.7, 1.7, 1.7, 2.0], "600 K": [1.9, 1.9, 1.9, 2.2], "900 K": [2.1, 2.1, 2.2, 2.4]}, "highest_power_factor_over_relaxation_time_1e10_W_per_m_K2_s": {"300 K": 6.4, "600 K": 19, "900 K": 30}, "doping_at_that_power_factor_per_cm3": {"300 K": 2e+20, "600 K": 1e+21, "900 K": 1e+21}, "seebeck_coefficient_at_that_power_factor_microvolt_per_K": {"300 K": 135, "600 K": 121, "900 K": 167}, "gap_of_these_bands_eV": 3.23}, "structure": {"cell": {"a": 4.789, "b": 5.994, "c": 9.033}, "sites": [["Cd", "2a", 0, 0, 0], ["Cd", "4f", 0, 0.5, 0.1886], ["B", "4g", 0.4655, 0.2594, 0], ["O", "4g", 0.2576, 0.6803, 0], ["O", "8h", 0.1793, 0.7179, 0.3692]], "relaxed_in": "r²SCAN", "starting_structure": "a measured one from the Crystallography Open Database"}, "ground_state": {"method": "r²SCAN", "program": "dft", "energy_above_hull_meV_per_atom": 0, "magnetic_order": "none"}, "notes_on_the_results": {"notes": ["The bands are r²SCAN's, corrected by a fit to HSE06's own levels at 38 k-points. Near the edges the fit misses a point that is left out of it by about 2 meV, on average.", "The bands have a gap of 3.23 eV, against a gap of 2.11 eV in r²SCAN with spin–orbit coupling.", "Within 0.3 eV of their top, the valence bands have maxima at Γ (one valley) and at the zone-boundary point k = (0.5, 0, 0) (one valley, 0.24 eV lower). Here k is in the reciprocal axes of the conventional cell. Valleys with a barrier of under 15 meV between them count as one. Where two bands cross, the interpolation can make the crossing look like a valley.", "The sums count the calculated bands' states within 1.2 eV of the band edges, with BoltzTraP2's limit on the Fermi function's argument (fd._FD_XMAX) set to 60. For the second set, our script finds the mean squared velocity at each energy in bins of 0.005 meV, on up to eight randomly shifted k-meshes.", "BoltzTraP2 interpolated the bands from 365 k-points that symmetry leaves distinct, and misses further points near the edges by about 1 meV. The crystal's lattice planes lie up to 9.0 Å apart, so each k-point near a band edge was put on a line of 12 across the zone, at right angles to those planes. As a check, the sums were repeated with lines of half as many, and with a Fourier series that is smoother from one line to the next, each time with other random shifts. That changes the given tables of Seebeck coefficients and conductivities by 4% or less, with a coefficient's size taken as at least 86 μV/K and at most 500. Any that it changes by over 5%, or doesn't give, is null, as is an axis's coefficient wherever its conductivity is. So is any mass or power factor that rests on one, or itself changes by over 10%, or whose best doping isn't settled.", "The highest power factor is sought among the dopings of 10¹⁷ to 10²¹ per cm³ that give the coefficient the carriers' own sign, and leave the Fermi level within 0.5 eV of the gap. At 900 K it is still rising at one of those limits."]}, "run_times": {"this_property": ["r²SCAN+SOC single point with band energies, 4 runs (22 atoms, 36 k-points): from 13 s (bands at 8 k-points) to 45 s (bands at 74 k-points) on 16 vCPUs (Intel Xeon), summing to 1.9 min.", "Gaussian-process model of a hybrid's correction to the bands, 3 runs: 1 s each on 4 vCPUs (Intel Xeon), summing to 3 s.", "HSE06+SOC single point with band energies, 4 runs (22 atoms, 18 k-points, light settings): from 56 s to 96 s (both of those: bands at 6 k-points) on 32 vCPUs (Intel Xeon), summing to 4.8 min.", "r²SCAN+SOC single point with band energies, 4 runs (22 atoms, 36 k-points, bands at 64 k-points): 30 to 54 s each on 16 vCPUs (Intel Xeon), summing to 2.5 min.", "BoltzTraP2, band interpolation and Boltzmann transport, 3 runs (22 atoms, 10 bands): from 10 s to 12 s (both of those: 365 irreducible k-points) on 4 vCPUs (AMD EPYC), summing to 34 s.", "BoltzTraP2, band interpolation and search for valleys (22 atoms, 10 bands, 115 irreducible k-points): 2 s on 4 vCPUs (AMD EPYC).", "Together these used 3.8 vCPU-hours."]}}